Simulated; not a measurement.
{"formula": "Ba2Sr6Au", "space_group": "Fm-3m", "property": "Mössbauer parameters", "of": {"nucleus": "197Au"}, "method": {"name": "r²SCAN", "program": "dft", "known_error": "In our tests on ten salts, and no alloy, its splittings missed the measured ones by 0.4 mm/s on average, and by as much where they were small."}, "notes": ["The parameters are for atoms at rest. They are calculated with harder PAW data than usual. Velocities are for the γ ray of 77.3 keV.", "The hyperfine field rests on the calculated magnetic order, leaves out its orbital and dipolar parts, which can be as large, and isn't given as a value. It has hardly been tested at this nucleus, and may be several times off.", "The line was fitted to shifts from −1.47 to +2.45 mm/s, so one outside that range may be further off.", "The values leave out spin–orbit coupling.", "The remaining notes are on the crystal's structure and ground state.", "r²SCAN can give a metal moments that are too large, or that the real one lacks, and can choose the wrong order."], "caution": "Some of these results are doubtful; see the notes after them.", "values": {"sites": {"Au": {"isomer_shift_mm_per_s": null, "quadrupole_splitting_mm_per_s": 0, "contact_hyperfine_field_T": null}}}, "structure": {"cell": {"a": 12.507}, "sites": [["Ba", "8c", 0.25, 0.25, 0.25], ["Sr", "24e", 0.2488, 0, 0], ["Au", "4a", 0, 0, 0]], "relaxed_in": "r²SCAN", "starting_structure": "a calculated one from the Alexandria database"}, "ground_state": {"method": "r²SCAN", "program": "dft", "energy_above_hull_meV_per_atom": 0, "magnetic_order": "ferromagnetic"}, "notes_on_the_results": {"notes": ["The run for the nuclei lost most of the crystal's weak moments, so its values aren't those of the magnetic state.", "At Au the isomer shift comes out as +8.49 mm/s.", "At Au the calculation gives a contact hyperfine field of zero.", "By Löwdin's projections, Au's d orbitals hold 9.66 electrons. These counts move charge from anions to cations, so they compare only between sites with like neighbours, and to about 0.03 electron.", "The isomer shift is against a source in Pt, from the density at the nucleus by a straight line that is fitted to the measured shifts of 12 sites. It misses those by nearly a fifth of their range, so the shift isn't given as a value."]}, "run_times": {"this_property": ["r²SCAN single point with electric field gradients, 2 runs (9 atoms, spin-polarised, 800 eV cutoff): 2.3 min (432 k-points) and 3.1 min (1,024 k-points) on 16 vCPUs (AMD EPYC).", "r²SCAN single point, 2 runs (9 atoms, 6×6×6 k-mesh, spin-polarised): 2.5 to 3.1 min each on 4 vCPUs (AMD EPYC).", "Together these used 1.8 vCPU-hours."]}}